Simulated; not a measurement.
{"formula": "Hf3GeO8", "space_group": "P-43m", "property": "electric field gradients and quadrupole couplings", "method": {"name": "r²SCAN", "program": "dft", "known_error": "In our tests on 74 crystals, 83 quadrupole couplings of various elements lay typically 10% from the measured ones, and within 25% four times in five, though small ones can be far off."}, "notes": ["The gradients are for atoms at rest. Vzz is the tensor's principal value of largest size. A coupling is the size of eQVzz/h, for the isotope's tabulated quadrupole moment Q (Stone, IAEA, INDC(NDS)-0833, 2021). A site's number counts its element's sites in the structure's order.", "Spin–orbit coupling is left out, which can move the gradients at and beside Hf. In our tests it moved some heavy elements' by next to nothing, and Bi's in Bi₂Se₃ by over half.", "The remaining notes are on the crystal's structure and ground state.", "The gap in r²SCAN is typically 20 to 30% too narrow, by our tests."], "values": {"sites": {"Hf": {"Vzz_1e21_V_per_m2": -35.3, "asymmetry": 0.0, "isotope": "177Hf", "quadrupole_coupling_size_MHz": 2875, "highest_NQR_line_MHz": 616}, "Ge": {"Vzz_1e21_V_per_m2": 0.0}, "O1": {"Vzz_1e21_V_per_m2": 7.45, "asymmetry": 0.0, "Vzz_axis": "along ⟨111⟩ (towards a neighbouring Ge)", "isotope": "17O", "quadrupole_coupling_size_MHz": 4.61, "highest_NQR_line_MHz": 1.38}, "O2": {"Vzz_1e21_V_per_m2": -3.34, "asymmetry": 0.0, "Vzz_axis": "along ⟨111⟩", "isotope": "17O", "quadrupole_coupling_size_MHz": 2.07, "highest_NQR_line_MHz": 0.62}}}, "structure": {"cell": {"a": 5.036}, "sites": [["Hf", "3c", 0, 0.5, 0.5], ["Ge", "1a", 0, 0, 0], ["O", "4e", 0.2043, 0.2043, 0.2043], ["O", "4e", 0.6997, 0.6997, 0.6997]], "relaxed_in": "r²SCAN", "starting_structure": "a calculated one from the Alexandria database"}, "ground_state": {"method": "r²SCAN", "program": "dft", "energy_above_hull_meV_per_atom": 13, "magnetic_order": "none"}, "notes_on_the_results": {"notes": ["By Löwdin's projections, O1's p orbital along the axis of Vzz holds 1.56 electrons, and the two across it 1.74 each on average; O2's p orbital along the axis of Vzz holds 1.72 electrons, and the two across it 1.64 each on average. These counts move charge from anions to cations, so they compare only between sites with like neighbours, and to about 0.03 electron. In our tests an imbalance of under 0.2 electron followed the gradient poorly."]}, "run_times": {"this_property": ["r²SCAN single point with electric field gradients (12 atoms, 500 k-points): 12 s on 4 vCPUs (AMD EPYC).", "r²SCAN single point (12 atoms, 500 k-points): 13 s on 4 vCPUs (AMD EPYC).", "Together these used 1.7 vCPU-minutes."]}}